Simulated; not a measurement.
{"formula": "Yb(IO3)3·2H2O", "space_group": "P-1", "property": "relaxed structure and formation energy", "method": {"name": "r²SCAN+rVV10", "program": "dft", "known_error": "On layered crystals in our tests, it missed measured formation enthalpies by 0.08 eV per atom and volumes by 1.9% on average. Its competing phases and elements may have used any of our builds. Put on one zero, their energies agreed within 0.13 meV per atom in nine of ten, but about one magnetic run in fifty ended in another state."}, "notes": ["The values with spin–orbit coupling rest on a further run, with no atom moved and the spins started along c. All the others leave it out.", "The hull is built from a list of measured and predicted phases of these elements, in the same method. Most of those were relaxed by a learned potential and then loosely by DFT, which in a few left the potential's cell as it was.", "The formation energy leaves out zero-point energy, which matters with so much hydrogen.", "A label such as H1 counts that element's sites, in the structure's order.", "The formation energy is relative to fcc Yb, H₂ molecules, solid I₂ and O₂ molecules.", "r²SCAN binds trivalent Yb too weakly, by about 0.6 eV for each Yb atom beyond its usual error, and divalent YbCl₂ by 0.4, in our tests against measurement. It also puts Yb's filled 4f levels too high, which narrows the gap of a compound of divalent Yb or closes it.", "Beside the open 4f shell of trivalent Ce, Eu or Yb, the gap in r²SCAN+rVV10 usually opens at the 4f levels, and was 4 to 8 times too narrow in our tests on five oxides.", "With spin–orbit coupling a gap in r²SCAN+rVV10 is usually too narrow, so it needn't be nearer the real one than the gap without.", "r²SCAN+rVV10 can choose the wrong magnetic order, or give one to a crystal that really has none."], "caution": "Some of these results are doubtful; see the notes after them.", "structure": {"cell": {"a": 6.934, "b": 7.086, "c": 10.423, "alpha": 94.25, "beta": 104.67, "gamma": 109.5}, "sites": [["Yb", "2i", 0.109, 0.413, 0.2886], ["H", "2i", 0.1218, 0.256, 0.9004], ["H", "2i", 0.1968, 0.0721, 0.8918], ["H", "2i", 0.1777, 0.0287, 0.3133], ["H", "2i", 0.2882, 0.0943, 0.202], ["I", "2i", 0.2794, 0.725, 0.0384], ["I", "2i", 0.2804, 0.3554, 0.6655], ["I", "2i", 0.3117, 0.8489, 0.5706], ["O", "2i", 0.0819, 0.628, 0.1288], ["O", "2i", 0.0883, 0.8546, 0.6302], ["O", "2i", 0.1026, 0.804, 0.9114], ["O", "2i", 0.1478, 0.7354, 0.3965], ["O", "2i", 0.226, 0.1411, 0.2671], ["O", "2i", 0.2271, 0.5629, 0.7479], ["O", "2i", 0.2434, 0.2194, 0.8937], ["O", "2i", 0.2894, 0.468, 0.5138], ["O", "2i", 0.3905, 0.1114, 0.5408], ["O", "2i", 0.4386, 0.9702, 0.1417], ["O", "2i", 0.4336, 0.5476, 0.2455]], "relaxed_in": "r²SCAN+rVV10", "before_relaxation": {"source": "a measured one from the Crystallography Open Database", "space_group": "P-1", "cell": {"a": 7.013, "b": 7.37, "c": 10.458, "alpha": 95.25, "beta": 105.1, "gamma": 109.91}, "sites": [["Yb", "2i", 0.105, 0.4165, 0.2874], ["H", "2i", 0.165, 0.248, 0.902], ["H", "2i", 0.202, 0.087, 0.882], ["H", "2i", 0.252, 0.109, 0.337], ["H", "2i", 0.283, 0.121, 0.227], ["I", "2i", 0.2729, 0.7242, 0.0463], ["I", "2i", 0.2845, 0.3639, 0.6646], ["I", "2i", 0.3106, 0.8518, 0.5723], ["O", "2i", 0.0741, 0.6213, 0.1297], ["O", "2i", 0.0949, 0.8477, 0.6373], ["O", "2i", 0.1027, 0.7962, 0.9155], ["O", "2i", 0.1456, 0.7203, 0.4032], ["O", "2i", 0.2231, 0.1583, 0.2704], ["O", "2i", 0.2381, 0.5643, 0.7503], ["O", "2i", 0.2525, 0.2132, 0.8938], ["O", "2i", 0.2946, 0.4642, 0.5139], ["O", "2i", 0.371, 0.0959, 0.533], ["O", "2i", 0.4274, 0.9616, 0.1541], ["O", "2i", 0.4322, 0.5551, 0.2483]]}}, "values": {"formation_energy_eV_per_atom": -1.046, "energy_above_hull_meV_per_atom": 0, "cohesive_energy_eV_per_atom": 3.53, "band_gap_eV": 0.97, "gap_is_direct": true, "least_direct_gap_eV": 0.97, "density_g_per_cm3": 5.3, "volume_Å3_per_atom": 12.1, "magnetic_order": "ferromagnetic", "kind_of_order_is_decided_in_this_method": false, "net_moment_μB_per_formula_unit": 1.0, "formation_energy_with_spin_orbit_eV_per_atom": -1.041, "band_gap_with_spin_orbit_eV": 0.81, "dimensions_of_bonding": 2, "is_polar": false, "nearest_neighbours_Å": {"H–O": 0.97, "I–O": 1.8, "Yb–O": 2.3}, "neighbours": {"Yb": "8 O at 2.30 to 2.37 Å", "H1, H2 and H4": "1 O at 0.98 Å, facing 1 O at 1.77 to 1.84 Å (O–H···O 157 to 172°)", "H3": "1 O at 0.97 Å, facing 1 O at 2.28 Å (O–H···O 160°)", "I1, I2 and I3": "3 O at 1.80 to 1.84 Å [IO₃ trigonal pyramid]", "O1, O2, O3, O4, O6, O8 and O11": "1 I at 1.82 to 1.84 Å and 1 Yb at 2.30 to 2.37 Å", "O5": "2 H at 0.97 and 0.98 Å (106° apart) and 1 Yb at 2.34 Å", "O7": "2 H at 0.98 Å (106° apart)", "O9": "1 I at 1.83 Å", "O10": "1 H at 1.77 Å (bonded to another atom) and 1 I at 1.80 Å"}, "lowest_mixture_of_other_formulas": [{"formula": "Yb(IO3)3", "space_group": "P2_1/c", "share_of_atoms": 0.684, "formation_energy_eV_per_atom": -1.027, "structure_is_from": "the Materials Project"}, {"formula": "H2O", "space_group": "R-3", "share_of_atoms": 0.316, "formation_energy_eV_per_atom": -1.067, "structure_is_from": "the Materials Project"}], "energy_above_that_mixture_meV_per_atom": -6}, "measured": ["The calculation began from the structure of COD 1536516 (Douglas et al., Zeitschrift für anorganische und allgemeine Chemie 630, 479, 2004).", "Measured: volume 12.66 Å³/atom (diffraction)."], "notes_on_the_results": {"notes": ["DFT reaches this structure both by itself and after a learned potential has taken the relaxation's first steps. No distortion of lower symmetry was looked for, except any that an order of spins or orbitals brings, so the crystal may be unstable against one.", "Another state ties with parallel spins, which are shown by convention.", "The lowest orders that were compared lie within 1 meV per magnetic atom of each other, so in this method the crystal would order only below about 10 K, if at all, unless other pairs of spins couple more strongly.", "Through its 8 O, Yb shares corners with 7 I. Through their 3 O, I1 and I3 each share corners with 2 Yb. Through its 3 O, I2 shares corners with 3 Yb.", "The strongest bonds, judged by their lengths, form layers and separate H₂O groups, and the shortest contact between those is H–O at 1.77 Å. That joins two of one kind of part, and not parts of different kinds. Between atoms other than H it is I–O at 2.51 Å.", "The magnetic order is undecided, since the lowest states are too close to rank with confidence.", "The band gap is direct, at a point near k = (0.42, 0.31, −0.27). Both edges of the gap belong to the minority spin. The conduction bands are as low at the zone-boundary point k = (−0.5, 0.5, 0.5), to within 0.01 eV. Here k is in the reciprocal axes of the conventional cell.", "Its band edges weren't searched for again with spin–orbit coupling, so its gap with that may be too wide."]}, "run_times": {"relaxation_and_ground_state": ["The learned potential PET-MAD, first guess at the structure, which DFT may not use (38 atoms): 37 s on 4 vCPUs (AMD EPYC).", "r²SCAN+rVV10 single point, 24 runs: from 10 s (38 atoms, 24 k-points, light settings) to 93 s (38 atoms, 128 k-points, spin-polarised) on 16 vCPUs (AMD EPYC), summing to 13 min.", "r²SCAN+rVV10 relaxation, 4 runs (38 atoms, spin-polarised): from 45 s (18 k-points, 11 steps) to 2.6 min (48 k-points, 13 steps) on 16 vCPUs (AMD EPYC), summing to 6.6 min.", "r²SCAN+rVV10 single point with band energies, 3 runs (38 atoms, spin-polarised): from 42 s (24 k-points, bands at 20 k-points) to 2.4 min (90 k-points, bands at 193 k-points) on 16 vCPUs (AMD EPYC), summing to 4.4 min.", "r²SCAN+rVV10+SOC single point with band energies (38 atoms, 24 k-points, bands at 20 k-points): 1.9 min on 16 vCPUs (AMD EPYC).", "Together these used 6.9 vCPU-hours."]}}